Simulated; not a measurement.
{"formula": "Ca2Au2Zn", "space_group": "Immm", "property": "orbital make-up of the electronic states", "method": {"name": "r²SCAN, with Löwdin's projections of the states", "program": "our DFT code", "known_error": "In our tests on 61 crystals, our DFT code and VASP agreed within 0.05 eV on a centre and 1 point on a share nine times in ten, but another choice of orbitals often changes a share by 10 to 60% of itself, and typically moves a centre by 0.1 eV, or by 0.3 for an early metal's d and 0.7 for a metal's p."}, "notes": ["Our DFT code projects the states on free atoms' orbitals, made orthogonal by Löwdin's method, and our own script averages over energy, so counts and shares are approximate.", "A shell's centre is the mean energy of the middle 80% of its filled states, over all its element's atoms, and its marks are the means around their 10% and 90% points. Its count includes its share of the bonds, so a formally empty shell has one too.", "In our tests against measurement (in arXiv:1505.05245 and arXiv:2007.11150), r²SCAN put the d states of Zn and Cd 1.6 to 3.2 eV too high.", "Energies are from the Fermi level, and states are counted down to −12 eV, or −17 for Zn 3d. A shell may have gaps between its marks, so its centre is a mean and needn't be a level. Weight in a distant band can pull a mark far out, and the centre too.", "Densities of states are of both spins, and are converged to about 5%, except beside narrow peaks and in dips. Those at the Fermi level are averaged over about 0.1 eV, so beside a steep edge they take in its tail.", "The empty d shell of Ca is projected on for the shares, and not for the counts.", "The d shell of Ca is wide enough to take in part of the neighbours' states, so its weight at the Fermi level can be too high.", "These states are calculated without spin–orbit coupling, which would split Au 5d."], "caution": "Some of these results are doubtful; see the notes after them.", "values": {"filled_shells": {"Au 5d": {"electrons_per_atom": 9.8, "centre_eV": -4.91, "lower_mark_eV": -5.7, "upper_mark_eV": -4.1}, "Zn 3d": {"electrons_per_atom": 10.0, "centre_eV": -7.49, "lower_mark_eV": -7.7, "upper_mark_eV": -7.0}}, "states_at_the_fermi_level_per_eV_per_atom": 0.4, "mean_states_per_eV_per_atom_in_ranges_from_the_fermi_level": {"−1.5 to 0 eV": 0.36, "−0.3 to 0 eV": 0.4, "0 to 0.3 eV": 0.44, "0 to 1.5 eV": 0.61}, "shares_at_the_fermi_level_percent": {"Ca 3d": 35, "Au 5d": 5, "the rest": 60}, "states_at_the_fermi_level_per_eV_per_atom_of_its_element": {"Ca 3d": 0.36, "Au 5d": 0.049, "Zn 3d": 0.005}}, "structure": {"cell": {"a": 4.161, "b": 6.292, "c": 8.752}, "sites": [["Ca", "4i", 0, 0, 0.2969], ["Au", "4g", 0, 0.2675, 0], ["Zn", "2b", 0, 0.5, 0.5]], "relaxed_in": "r²SCAN", "starting_structure": "a calculated one from the Alexandria database"}, "ground_state": {"method": "r²SCAN", "program": "our DFT code", "energy_above_hull_meV_per_atom": 47, "magnetic_order": "none"}, "notes_on_the_results": {"notes": ["Within 1.5 eV of the Fermi level the density of states, per eV and atom and averaged over about 0.1 eV, is highest (0.80) at +1.10 eV. Within 1.5 eV of the Fermi level it is lowest (0.31) at −1.30 eV.", "The rest of the states lies in shells that aren't named, such as most elements' outer s, or in no orbital, as between the atoms. At the Fermi level it is so large that the named shells are a poor description. Most metals' empty p shells aren't projected on, so their neighbours' counts and shares take in part of that weight."]}, "run_times": {"this_property": ["Our DFT code, r²SCAN single point with density of states, 2 runs (5 atoms, 10×10×10 k-mesh, 19×19×19 k-mesh for the density of states): 35 to 44 s each on 16 vCPUs (Intel Xeon).", "Of these, the runs added for the analysis of the shells (methods run: r²SCAN) used 9.3 vCPU-minutes.", "Of these, the runs added for the analysis of the Fermi level (methods run: r²SCAN) used 12 vCPU-minutes.", "A calculation may also rest on runs that weren't added for it."]}}